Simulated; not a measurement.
{"title": "The residual resistivity of Ti (hcp) with B between the sites, 6.2 for each 100 of all its sites", "composition, at.%": {"Ti": 94.1, "B": 5.9}, "the perfect crystal": "Ti (hcp), P6_3/mmc (194)", "series": ["The residual resistivity of Ti (hcp) with B between the sites", "The residual resistivity of Ti (hcp) with defects, about 6 for each 100 of all the crystal's sites", "The residual resistivity of conductors with B between the sites, about 6 for each 100 of all the crystal's sites"], "method": "The Kubo–Greenwood formula, summed by our own script on the levels and velocities of plane-wave PAW DFT in VASP 6.6.1, in r²SCAN, PBEsol and LDA, all on structures that PBEsol relaxed at 520 eV on 2×2×2 k-points. Each method has one self-consistent run on each cell, on 8 other inequivalent k-points, at 400 eV, with a Gaussian smearing of 0.1 eV and the PBE PAW datasets B and Ti_pv. The runs have no spin, and no moments were tried. A periodic cell conducts perfectly by itself, so each one's conductivity, as a mean over directions, was summed with an added scattering rate η of 0.1 to 0.5 eV (a Lorentzian's half width), and fitted to 1/(ρ + aη) + cη. The result is the cells' mean ρ, and the extrapolation is our own. The atoms are at rest, so it leaves out phonons, as well as grain boundaries, surfaces, spin–orbit coupling and localisation beyond the cell.", "structures found by": "Three supercells of different shapes each had 192 Ti sites. In each, 12 B atoms were put at random, but at least 2.45 Å apart, on images of one place. That place is the lowest that the learned potential PET-MAD found for a lone one, by relaxing it from 4 holes and points between neighbours. Each cell was shaken and relaxed on PET-MAD, and PBEsol then relaxed its atoms and its cell. The disorder is frozen in, and wasn't annealed. We didn't calculate whether the crystal would hold so much, or would hold it in this form, so a real film may instead have other defects, clusters or a second phase.", "our tests": "We compared about 680 of our results with about 3 defects for each 100 sites, in PBEsol, with the dilute limit by another method and program, which they needn't match exactly. In hosts with ample carriers, about 530 defects with no spin gave a median of 0.99 times that limit, with four fifths between 0.78 and 1.22 times, and all between 0.3 and 2.5. Another 70 weak scatterers, whose limit is under 5 µΩ·cm, gave 0.8 to 2.3 times, and 34 that were run with spin 0.2 to 1.9. In semimetals and other hosts with few carriers, 46 gave 0.1 to 3.3 times. That leaves out the cases that we call unresolved and ten whose guests lay in another place, and no larger amount was compared. The functionals share these errors, so their spread is no bound on them.", "lab check": "This method narrowly passed its lab check on crystals. r²SCAN (or PBEsol, for three with moments) was off by a factor of 1.32 on average, where our limit for passing is 1.35, against the measured residual resistivities of 21 crystals with 2 to 26% of vacancies or solutes. It gave 0.6 to 1.3 times the measured value, but 3.5 times for one nitride whose perfect crystal is unstable. It put in the right order all ten pairs that differ only in amount, and whose measured values differ by over 20%. None had interstitials or exchanged atoms, and none was of NiAl, TiN, Ru, Mo, Rh or Ir.", "results": {"r²SCAN": {"the residual resistivity, in µΩ·cm": 155, "the same from each cell alone, µΩ·cm": [158, 146, 162], "the same from η of 0.2 to 0.6 eV, µΩ·cm": 160, "the same for the perfect crystal, which should give zero, µΩ·cm": 4.4, "states at the Fermi level, per eV and atom": 0.88, "the perfect crystal's states there": 0.77}, "PBEsol": {"the residual resistivity, in µΩ·cm": 141, "the same from each cell alone, µΩ·cm": [143, 134, 146], "the same from η of 0.2 to 0.6 eV, µΩ·cm": 145, "the same for the perfect crystal, which should give zero, µΩ·cm": 6.5, "states at the Fermi level, per eV and atom": 1.0, "the perfect crystal's states there": 0.94}, "LDA": {"the residual resistivity, in µΩ·cm": 138, "the same from each cell alone, µΩ·cm": [140, 131, 142], "the same from η of 0.2 to 0.6 eV, µΩ·cm": 141, "the same for the perfect crystal, which should give zero, µΩ·cm": 6.9, "states at the Fermi level, per eV and atom": 1.0, "the perfect crystal's states there": 0.99}}, "the methods' range, as % of their mean": 12, "the resistivity over the number of defects for each 100 of all the sites, µΩ·cm": {"r²SCAN": 25, "PBEsol": 23, "LDA": 22}, "each element's rough share of the states at the Fermi level within the atoms' spheres, in r²SCAN, %": {"Ti": 99, "B": 1}, "the relaxed cells, in PBEsol": {"density, g/cm³": 4.69, "the perfect crystal's density, g/cm³": 4.75, "swelling over the perfect crystal with as many sites, % by volume (unsure by 0.5 points or more)": 2.7, "a guest's mean number of host atoms within 1.25 times its distance from the second nearest": {"Ti": 6.1}, "the largest principal strain of any cell against the perfect crystal, at equal volumes, % (unsure by up to 2 points)": 1.0, "rms move of the atoms from their sites, Å": 0.2, "shortest and typical distance from an atom of the first element to the nearest of the second, Å": {"B–B": [3.1, 3.57], "B–Ti": [2.12, 2.14], "Ti–Ti": [2.6, 2.78]}}, "the first cell": {"vectors, Å": [[11.606, -0.01, 9.371], [-5.81, -10.089, 9.391], [5.82, -10.084, -9.381]], "atoms, Å": [["B", 5.56, -5.48, -0.04], ["B", 1.14, -2.9, -0.01], ["B", 1.69, -12.81, 9.32], ["B", 5.97, -14.67, 4.77], ["B", -2.71, -10.27, 9.38], ["B", 7.3, -12.31, -0.08], ["B", 7.07, -17.74, 4.66], ["B", 7.27, -12.55, 9.39], ["B", 4.54, -7.12, 6.95], ["B", 6.07, -4.63, 9.34], ["B", 9.95, -2.93, 7.03], ["B", 4.66, -12.25, 2.36], ["Ti", 1.49, -15.95, 1.16], ["Ti", 2.92, -16.8, 3.53], ["Ti", 0.05, -13.44, 1.14], ["Ti", 1.45, -14.27, 3.47], ["Ti", -0.02, -13.38, 5.76], ["Ti", 1.28, -14.48, 8.01], ["Ti", -1.46, -10.88, 5.85], ["Ti", -0.05, -11.79, 8.26], ["Ti", -2.91, -8.39, 5.88], ["Ti", -1.35, -9.16, 8.08], ["Ti", 2.94, -18.51, 1.24], ["Ti", 4.51, -19.06, 3.61], ["Ti", 4.39, -15.9, 5.93], ["Ti", 5.74, -16.71, 8.33], ["Ti", 2.99, -13.37, 1.12], ["Ti", 4.22, -14.2, 3.49], ["Ti", 2.89, -13.4, 5.88], ["Ti", 4.0, -14.28, 8.45], ["Ti", 1.41, -10.88, 1.13], ["Ti", 2.78, -11.79, 3.52], ["Ti", 1.37, -10.89, 5.87], ["Ti", 2.98, -11.64, 8.08], ["Ti", 1.45, -10.94, 10.49], ["Ti", 2.93, -11.59, 12.92], ["Ti", 0.03, -8.39, 1.21], ["Ti", 1.46, -9.33, 3.5], ["Ti", 0.05, -8.33, 5.74], ["Ti", 1.47, -9.17, 8.13], ["Ti", 0.04, -8.36, 10.49], ["Ti", 1.41, -9.34, 12.74], ["Ti", -1.47, -5.92, 5.88], ["Ti", 0.0, -6.68, 8.17], ["Ti", 4.3, -15.96, 1.12], ["Ti", 5.81, -16.53, 3.38], ["Ti", 2.85, -13.43, -3.5], ["Ti", 4.32, -14.34, -1.26], ["Ti", 7.3, -16.02, 5.97], ["Ti", 8.7, -16.89, 8.26], ["Ti", 5.85, -13.6, 1.05], ["Ti", 7.44, -14.2, 3.27], ["Ti", 5.7, -13.37, 6.43], ["Ti", 7.32, -14.42, 8.29], ["Ti", 5.76, -13.5, 10.6], ["Ti", 7.3, -14.31, 12.85], ["Ti", 4.22, -10.92, -3.61], ["Ti", 5.63, -11.9, -1.41], ["Ti", 4.31, -10.75, 0.86], ["Ti", 5.96, -11.97, 4.05], ["Ti", 4.25, -10.87, 5.83], ["Ti", 5.81, -11.46, 8.24], ["Ti", 4.3, -10.93, 10.56], ["Ti", 5.75, -11.8, 12.87], ["Ti", 2.97, -8.33, -3.49], ["Ti", 4.4, -9.27, -1.33], ["Ti", 2.83, -8.38, 1.14], ["Ti", 4.45, -9.49, 3.34], ["Ti", 2.99, -8.42, 5.79], ["Ti", 4.39, -9.07, 8.18], ["Ti", 2.95, -8.43, 10.56], ["Ti", 4.43, -9.28, 12.89], ["Ti", 8.72, -18.55, 5.89], ["Ti", 10.15, -19.33, 8.25], ["Ti", 1.4, -5.66, 1.05], ["Ti", 2.72, -6.95, 3.49], ["Ti", 1.49, -5.9, 5.84], ["Ti", 2.85, -6.71, 8.29], ["Ti", 7.33, -15.98, 1.12], ["Ti", 8.72, -16.82, 3.49], ["Ti", -0.11, -3.34, 1.68], ["Ti", 1.63, -4.31, 3.51], ["Ti", 5.77, -13.53, -3.7], ["Ti", 7.23, -14.23, -1.31], ["Ti", 10.19, -16.0, 10.53], ["Ti", 0.05, -16.82, 3.46], ["Ti", 8.5, -13.49, 5.79], ["Ti", 10.15, -14.31, 8.16], ["Ti", 8.78, -13.5, 10.61], ["Ti", -1.38, -14.35, 3.46], ["Ti", 7.0, -11.03, 1.6], ["Ti", 8.86, -11.82, 3.5], ["Ti", 7.37, -10.79, 5.94], ["Ti", 8.76, -11.8, 8.06], ["Ti", 7.27, -10.87, 10.72], ["Ti", 8.73, -11.79, 12.91], ["Ti", 7.21, -10.89, 15.15], ["Ti", -3.06, -11.92, 8.03], ["Ti", 5.85, -8.56, -3.66], ["Ti", 7.24, -9.62, -0.91], ["Ti", 5.74, -8.22, 1.0], ["Ti", 7.33, -9.24, 3.56], ["Ti", 5.8, -8.53, 5.77], ["Ti", 7.4, -9.19, 8.24], ["Ti", 5.83, -8.45, 10.58], ["Ti", 7.26, -9.17, 12.93], ["Ti", 5.78, -8.43, 15.29], ["Ti", -4.31, -9.29, 8.17], ["Ti", 4.42, -5.88, -3.54], ["Ti", 5.98, -7.03, -1.49], ["Ti", 4.22, -5.84, 1.58], ["Ti", 5.88, -6.95, 3.47], ["Ti", 4.29, -5.75, 5.34], ["Ti", 6.09, -6.7, 8.39], ["Ti", 4.48, -5.88, 10.56], ["Ti", 5.76, -6.79, 12.97], ["Ti", 10.17, -16.01, 5.92], ["Ti", 11.63, -16.85, 8.22], ["Ti", -2.85, -13.5, 5.7], ["Ti", 4.35, -4.17, -1.36], ["Ti", 3.01, -3.29, 1.08], ["Ti", 4.31, -3.87, 3.47], ["Ti", 2.86, -3.31, 5.81], ["Ti", 4.4, -4.5, 7.86], ["Ti", 8.85, -13.5, 1.0], ["Ti", 10.16, -14.34, 3.56], ["Ti", 1.4, -0.91, 1.2], ["Ti", 2.72, -1.67, 3.54], ["Ti", 7.27, -10.94, -3.44], ["Ti", 8.94, -11.8, -1.38], ["Ti", 0.04, -18.52, 1.22], ["Ti", 7.43, -9.25, -5.83], ["Ti", 11.51, -13.4, 5.9], ["Ti", 1.41, -14.32, -1.2], ["Ti", 10.02, -10.88, 1.13], ["Ti", 11.63, -11.62, 3.59], ["Ti", 10.18, -10.88, 5.87], ["Ti", 11.61, -11.76, 8.2], ["Ti", 10.14, -10.92, 10.55], ["Ti", -0.05, -11.75, 3.49], ["Ti", 8.65, -8.5, -3.39], ["Ti", 10.18, -9.34, -1.13], ["Ti", 8.68, -8.38, 1.22], ["Ti", 10.16, -9.25, 3.52], ["Ti", 8.76, -8.32, 5.89], ["Ti", 10.21, -9.25, 8.22], ["Ti", 8.72, -8.38, 10.58], ["Ti", -1.49, -9.26, 3.5], ["Ti", 1.51, -16.01, 5.76], ["Ti", 8.73, -6.86, -1.19], ["Ti", 7.35, -5.89, 1.19], ["Ti", 8.76, -6.64, 3.63], ["Ti", 7.07, -5.97, 5.92], ["Ti", 8.86, -6.71, 8.26], ["Ti", 7.29, -5.91, 10.72], ["Ti", 8.73, -6.78, 12.97], ["Ti", 13.04, -15.98, 5.87], ["Ti", 2.89, -16.82, -1.19], ["Ti", 5.83, -3.48, 1.14], ["Ti", 6.99, -4.44, 3.53], ["Ti", 5.79, -3.29, 5.89], ["Ti", 7.7, -4.17, 7.89], ["Ti", 11.56, -13.24, 1.48], ["Ti", 13.0, -14.27, 3.61], ["Ti", -1.37, -10.91, 10.93], ["Ti", 6.05, -1.79, 3.57], ["Ti", 10.23, -10.89, -3.72], ["Ti", 11.65, -12.1, -0.99], ["Ti", 13.05, -10.92, 5.84], ["Ti", 2.8, -11.77, -1.23], ["Ti", 11.59, -8.39, 1.22], ["Ti", 13.11, -9.17, 3.57], ["Ti", 11.56, -8.39, 5.86], ["Ti", 1.5, -9.25, -1.2], ["Ti", 10.16, -5.94, 1.26], ["Ti", 11.57, -6.76, 3.59], ["Ti", 10.2, -5.63, 6.09], ["Ti", 11.75, -6.83, 8.19], ["Ti", 10.15, -5.94, 10.64], ["Ti", -0.03, -6.6, 3.51], ["Ti", 2.88, -13.5, 10.98], ["Ti", 10.32, -4.3, 3.58], ["Ti", 8.59, -3.4, 5.44], ["Ti", 10.51, -4.22, 8.65], ["Ti", 8.51, -3.39, 10.51], ["Ti", -1.67, -4.26, 3.59], ["Ti", 7.17, -0.83, 5.94], ["Ti", 8.67, -1.59, 8.27], ["Ti", 12.98, -10.81, 1.23], ["Ti", 14.48, -11.81, 3.45], ["Ti", 5.68, -18.42, 6.13], ["Ti", 13.04, -9.23, -1.13], ["Ti", 14.53, -8.42, 1.18], ["Ti", 4.32, -9.25, -5.91], ["Ti", 7.27, -16.05, 10.66], ["Ti", 14.59, -6.74, 3.52], ["Ti", 13.12, -5.99, 5.77], ["Ti", 3.18, -6.68, -1.01], ["Ti", 11.74, -3.31, 5.77], ["Ti", 1.56, -4.42, -1.46], ["Ti", 4.32, -10.99, 15.26], ["Ti", 11.49, -1.61, 8.11], ["Ti", 15.93, -10.98, 1.19], ["Ti", 5.78, -11.58, -5.75]]}, "run_times": ["relaxations with the learned potential PET-MAD, and not DFT, 5 runs (57 to 204 atoms): 30 to 56 s each on 4 vCPUs (AMD EPYC, Intel Xeon).", "PBEsol relaxation, in VASP, 8 runs (192 to 204 atoms): 884 to 12,384 s each on 32 vCPUs (AMD EPYC, Intel Xeon).", "r²SCAN single point with optical matrix elements, in VASP, 6 runs (192 to 204 atoms): 3,721 to 7,245 s each on 32 vCPUs (AMD EPYC, Intel Xeon).", "PBEsol single point with optical matrix elements, in VASP, 6 runs (192 to 204 atoms): 2,459 to 7,124 s each on 32 vCPUs (AMD EPYC, Intel Xeon).", "LDA single point with optical matrix elements, in VASP, 6 runs (192 to 204 atoms): 2,189 to 6,033 s each on 32 vCPUs (AMD EPYC)."]}